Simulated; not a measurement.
{"formula": "Ca4Au3Ge", "space_group": "I4/mmm", "property": "optical response and colour of a metal", "method": {"name": "r²SCAN", "program": "dft", "known_error": "In our tests on 21 metals, its reflectance near 633 nm missed the measured one by 4 percentage points in the median, but by 19 to 28 in copper, TiN and AuAl₂, and in an earlier test by 38 in VN."}, "notes": ["The spectrum is that of independent particles, without local fields or spin–orbit coupling. The free electrons' damping isn't calculated, but taken as 0.1 eV. The transitions between bands are smeared by 0.1 eV, and their lifetimes, which would smooth peaks and dips, are left out.", "A reflectance is a flat surface's at normal incidence, and the colour is that of its mirror reflection in daylight. They and ε are means over polarisations. The film is free-standing and has that mean ε, and the sunlight is AM1.5G. The sphere is far smaller than the wavelength, and a value for a range is a mean over photon energy.", "r²SCAN puts the filled d bands of Au too high, so any transitions from them begin too low, in a true metal by some tenths of an eV.", "The lowest plasmon is taken as the first energy at which ε₁ rises through zero with an ε₂ under 2, or under 5 if that zero is sharp. The strongest peak of energy loss can lie far higher. Over 8 eV ε₁ often grazes zero, so the plasmon can be many eV wide, and another zero could have counted. Its energy hasn't been tested against measurement."], "structure": {"cell": {"a": 5.149, "c": 14.224}, "sites": [["Ca", "8g", 0, 0.5, 0.1228], ["Au", "2a", 0, 0, 0], ["Au", "4e", 0, 0, 0.2504], ["Ge", "2b", 0, 0, 0.5]], "relaxed_in": "r²SCAN", "starting_structure": "a calculated one from the Alexandria database"}, "values": {"unscreened_plasma_energy_of_free_electrons_eV": 4.12, "least_unscreened_plasma_energy_over_polarisations_eV": 2.61, "polarisation_of_plasmon_and_onset": "across c", "lowest_plasmon_eV": 11.66, "interband_onset_eV": null, "reflectance_percent": {"450 nm": 41, "550 nm": 69, "633 nm": 75, "650 nm": 76}, "permittivity_at_633_nm": {"ε1": -12, "ε2": 7.8}, "interband_ε2": {"0.5 eV": 57, "0.75 eV": 36, "1 eV": 49, "1.25 eV": 44, "1.5 eV": 25, "2 eV": 7.1, "3 eV": 4.9, "5 eV": 4.6}, "plasmonic_quality_−ε1/ε2_at_633_nm": 1.6, "colour_CIELAB": {"L*": 86, "a*": -2, "b*": 23, "C*": 23}, "sunlight_absorbed_by_an_opaque_piece_percent": 32, "daylight_through_a_10_nm_film_percent": 50, "width_of_hyperbolic_range_eV": 0.0, "absorption_of_a_small_sphere_in_water_um2_per_um3": {"400 to 700 nm": 38, "700 to 1350 nm": 3.6}, "mean_interband_ε2_from_800_to_2500_nm": 41}, "ground_state": {"method": "r²SCAN", "program": "dft", "energy_above_hull_meV_per_atom": 50, "magnetic_order": "none"}, "notes_on_the_results": {"notes": ["The free electrons' plasma energy is 4.12 eV (4.7 across c and 2.6 along c). The plasmon is given for light polarised across c, where the crystal conducts best. That polarisation's ε₁ first rises through zero at 3.23 eV, but with an ε₂ of 5.4 that is too damped to count as a plasmon. The lowest zero that is sharp, or has little loss, is the plasmon at 11.66 eV.", "Up to 8 eV, the mean ε₂ of the transitions between bands has local peaks of 49 at 1.0 eV, 5.9 at 3.8 eV and 4.3 at 7.4 eV. For light polarised across c, the ε₂ of the transitions between bands is already over 1 at 0.3 eV, the lowest energy that is looked at, so no onset is given. A clear window, in which it stays under 1 just above the plasmon, is looked for only where the plasmon lies under 5 eV.", "At 633 nm, by axis, ε is −10 + 7.8i across c and −17 + 7.9i along c. Depending on the polarisation, it reflects 71% across c and 82% along c, a contrast of 11 points.", "Between 0.5 and 5 eV, a small sphere of it in water absorbs with its most prominent peak at 2.58 eV, where its cross-section for each volume is 62 μm² per μm³ and ε is −3.7 + 3.7i for the polarisation that absorbs most. The sphere's plasmon needs ε₁ near −3.5 and a small ε₂.", "From 0.34 eV to 1.05 eV, ε₁ is negative for one polarisation and positive for another, and that is the widest of several such stretches. But to count as hyperbolic it has to be larger in size than ε₂ in both, and no such range is 0.05 eV wide. Within that stretch it comes nearest at 0.69 eV, where ε is −39 + 49i across c and 23 + 29i along c."]}, "run_times": {"this_property": ["r²SCAN single point with independent-particle optics (8 atoms, 392 k-points, 196-point k-mesh for the optics, 130 bands, k·p interpolation between the k-points): 66 s on 4 vCPUs (AMD EPYC)."]}}